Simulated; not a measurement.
{"formula": "CaZrAs2", "space_group": "R3m", "property": "relaxed structure and formation energy", "method": {"name": "r²SCAN", "program": "dft", "known_error": "On compounds other than oxides and halides in our tests, it missed measured formation enthalpies by 0.06 eV per atom and volumes by 1.6% on average. Its competing phases and elements may have used any of our builds. Put on one zero, their energies agreed within 0.13 meV per atom in nine of ten, but about one magnetic run in fifty ended in another state."}, "notes": ["A learned potential took the relaxation's first steps, and DFT finished it. No distortion of lower symmetry was looked for, except any that an order of spins or orbitals brings, so the crystal may be unstable against one.", "The hull is built from a list of measured and predicted phases of these elements, in the same method. Most of those were relaxed by a learned potential and then loosely by DFT, which in a few left the potential's cell as it was.", "In our tests the cohesive energies of 22 transition metals missed by 0.4 eV per atom on average, and a compound carries its elements' errors in proportion.", "The states at the Fermi level are averaged over about 0.1 eV.", "A label such as As1 counts that element's sites, in the structure's order."], "structure": {"cell": {"a": 3.943, "c": 20.961}, "sites": [["Ca", "3a", 0, 0, 0], ["Zr", "3a", 0, 0, 0.1711], ["As", "3a", 0, 0, 0.5771], ["As", "3a", 0, 0, 0.7621]], "relaxed_in": "r²SCAN", "before_relaxation": {"source": "a calculated one from the Alexandria database", "space_group": "R3m", "cell": {"a": 3.952, "c": 21.021}, "sites": [["Ca", "3a", 0, 0, 0], ["Zr", "3a", 0, 0, 0.1714], ["As", "3a", 0, 0, 0.5776], ["As", "3a", 0, 0, 0.7619]]}}, "values": {"formation_energy_eV_per_atom": -1.32, "energy_above_hull_meV_per_atom": 87, "cohesive_energy_eV_per_atom": 4.7, "band_gap_eV": 0.0, "states_at_fermi_level_per_eV_per_atom": 0.17, "unenhanced_sommerfeld_coefficient_mJ_per_K2_per_mol_of_atoms": 0.4, "density_g_per_cm3": 4.96, "volume_Å3_per_atom": 23.52, "magnetic_order": "none", "dimensions_of_bonding": 3, "is_polar": true, "nearest_neighbours_Å": {"Zr–As": 2.74, "Ca–As": 2.95}, "neighbours": {"Ca": "6 As (3 at 2.95 and 3 at 3.03 Å) [CaAs₆ trigonal prism]", "Zr": "6 As (3 at 2.74 and 3 at 2.78 Å) [ZrAs₆ octahedron]", "As1": "3 Zr at 2.74 Å and 3 Ca at 2.95 Å", "As2": "3 Zr at 2.78 Å and 3 Ca at 3.03 Å"}, "shortest_distances_of_other_pairs_Å": {"Ca–Zr": 3.59, "Ca–Ca": 3.94, "Zr–Zr": 3.94}, "lowest_mixture_of_other_formulas": [{"formula": "CaAs", "space_group": "P-62m", "share_of_atoms": 0.5, "formation_energy_eV_per_atom": -1.288, "structure_is_from": "the Materials Project"}, {"formula": "ZrAs", "space_group": "P6_3/mmc", "share_of_atoms": 0.5, "formation_energy_eV_per_atom": -1.332, "structure_is_from": "the Materials Project"}], "energy_above_that_mixture_meV_per_atom": -10}, "notes_on_the_results": {"notes": ["Through its 6 As, Ca shares a face with 1 Zr, edges with 6 Ca and 3 Zr, and corners with 9 Zr. Through its 6 As, Zr shares a face with 1 Ca, edges with 3 Ca and 6 Zr, and corners with 9 Ca.", "The formation energy is relative to fcc Ca, ω-Zr (lower in r²SCAN than its usual form) and black As (not its usual form).", "The crystal lies 87 meV per atom above another structure of this formula, one from Alexandria in space group R-3m. That structure has a formation energy of −1.407 eV per atom and 23.1 Å³ per atom, and is listed with 4 atoms in its primitive cell. On its own mesh of k-points, that structure's gap is zero in r²SCAN.", "No moments survive from a start with parallel spins.", "It has no gap, as the valence and conduction bands overlap, by at least 0.52 eV."]}, "run_times": {"relaxation_and_ground_state": ["The learned potential PET-MAD, first guess at the structure, which DFT may not use (4 atoms): 10 s on 4 vCPUs (Intel Xeon).", "r²SCAN single point, 3 runs (4 atoms): from 4 s (108 k-points, spin-polarised) to 12 s (392 k-points, spin-polarised, light settings) on 4 vCPUs, summing to 20 s.", "r²SCAN relaxation (4 atoms, 400 k-points, 5 steps): 14 s on 4 vCPUs (Intel Xeon).", "r²SCAN relaxation (4 atoms, 2,704 k-points, 3 steps): 12 s on 16 vCPUs (AMD EPYC).", "r²SCAN single point with band energies, 2 runs (4 atoms, 500 k-points): 6 s (bands at 15 k-points) and 19 s (bands at 266 k-points) on 4 vCPUs.", "r²SCAN single point with band energies (4 atoms, 500 k-points, bands at 836 k-points): 12 s on 16 vCPUs (Intel Xeon).", "Together these used 11 vCPU-minutes."]}}